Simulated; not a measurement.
{"formula": "Na3Pu2TiS6", "space_group": "C2/m", "property": "relaxed structure and formation energy", "method": {"name": "r²SCAN", "program": "dft", "known_error": "On compounds of Pa to Cm in our tests, with or without rVV10, it missed over 50 measured formation enthalpies by 0.07 to 0.08 eV per atom and 147 volumes by 2.2% on average."}, "notes": ["A learned potential took the relaxation's first steps, and DFT finished it. No distortion of lower symmetry was looked for, except any that an order of spins or orbitals brings, so the crystal may be unstable against one.", "The values with spin–orbit coupling rest on a further run, with no atom moved and the spins started along c. All the others leave it out. With Pa to Cm we haven't tested the coupling's effect on the formation energy against measurement, and it can differ much between functionals and between programs.", "The hull is built from a list of measured and predicted phases of these elements, in the same method. Most of those were relaxed by a learned potential and then loosely by DFT, which in a few left the potential's cell as it was.", "In our tests the cohesive energies of 22 transition metals missed by 0.4 eV per atom on average, and a compound carries its elements' errors in proportion.", "In our tests the cohesive energies of Th to Cm missed by up to 1 eV per atom.", "The density takes Pu's mass number as 244.", "A label such as Na1 counts that element's sites, in the structure's order.", "Our list of phases has no other structure of this formula, so none was compared.", "A partly filled 5f shell has several states in r²SCAN, and a calculation can end in one that is up to 0.1 eV per atom above the lowest, with another gap and another ranking of the magnetic orders.", "The moments on plutonium are the spins alone, without the orbital moment, which opposes the spin and is usually as large or larger. The real moments on plutonium, and their order, may be quite different, or they may vanish. With five 5f electrons plutonium's real moment is about 1 μB at most, and with six it is zero, so a larger spin here doesn't mean a larger real moment.", "Plutonium has no stable isotope, so this crystal is radioactive.", "r²SCAN can choose the wrong magnetic order, or give one to a crystal that really has none."], "caution": "Some of these results are doubtful; see the notes after them.", "values": {"formation_energy_eV_per_atom": -1.792, "energy_above_hull_meV_per_atom": 32, "cohesive_energy_eV_per_atom": 4.47, "band_gap_eV": 0.1, "gap_is_direct": false, "least_direct_gap_eV": 0.3, "density_g_per_cm3": 4.99, "volume_Å3_per_atom": 22.12, "magnetic_order": "ferromagnetic", "kind_of_order_is_decided_in_this_method": false, "net_moment_μB_per_formula_unit": 11.0, "formation_energy_with_spin_orbit_eV_per_atom": -1.782, "band_gap_with_spin_orbit_eV": 0.0, "dimensions_of_bonding": 3, "is_polar": false, "nearest_neighbours_Å": {"Ti–S": 2.56, "Pu–S": 2.77, "Na–S": 2.85}, "neighbours": {"Na1": "6 S (4 at 2.85 and 2 at 3.01 Å) [NaS₆ octahedron, angles 80 to 100°]", "Na2": "6 S (2 at 2.85, 2 at 2.86 and 2 at 3.06 Å) [NaS₆ octahedron, angles 80 to 97°]", "Pu": "6 S (2 at 2.77, 2 at 2.78 and 2 at 2.80 Å) [PuS₆ octahedron, angles 80 to 96°]", "Ti": "6 S (4 at 2.56 and 2 at 2.60 Å) [TiS₆ octahedron]", "S1": "1 Ti at 2.60 Å, 2 Pu at 2.77 Å and 3 Na (2 at 2.86 and 1 at 3.01 Å)", "S2": "1 Ti at 2.56 Å, 2 Pu at 2.78 and 2.80 Å and 3 Na (2 at 2.85 and 1 at 3.06 Å)"}, "shortest_distances_of_other_pairs_Å": {"Pu–Ti": 3.92, "Na–Na": 3.92, "Pu–Pu": 3.93, "Na–Pu": 3.98, "Na–Ti": 3.98}, "lowest_mixture_of_other_formulas": [{"formula": "NaPuS2", "space_group": "R-3m", "share_of_atoms": 0.667, "formation_energy_eV_per_atom": -1.938, "structure_is_by_analogy": true}, {"formula": "NaTiS2", "space_group": "R-3m", "share_of_atoms": 0.333, "formation_energy_eV_per_atom": -1.597, "structure_is_from": "the Materials Project"}], "energy_above_that_mixture_meV_per_atom": 32}, "structure": {"cell": {"a": 6.773, "b": 11.892, "c": 6.983, "beta": 109.25}, "sites": [["Na", "2a", 0, 0, 0], ["Na", "4g", 0, 0.333, 0], ["Pu", "4h", 0, 0.1659, 0.5], ["Ti", "2d", 0, 0.5, 0.5], ["S", "4i", 0.2614, 0, 0.7246], ["S", "8j", 0.2282, 0.3465, 0.7232]], "relaxed_in": "r²SCAN", "before_relaxation": {"source": "a calculated one from the Alexandria database", "space_group": "C2/m", "cell": {"a": 6.721, "b": 11.65, "c": 7.029, "beta": 108.69}, "sites": [["Na", "2a", 0, 0, 0], ["Na", "4g", 0, 0.3317, 0], ["Pu", "4h", 0, 0.1666, 0.5], ["Ti", "2d", 0, 0.5, 0.5], ["S", "4i", 0.2623, 0, 0.7195], ["S", "8j", 0.2298, 0.3441, 0.7216]]}}, "notes_on_the_results": {"notes": ["Through its 6 S, each Na shares edges with 6 Na, 4 Pu and 2 Ti, and corners with 4 Pu and 2 Ti. Through its 6 S, Pu shares edges with 6 Na, 3 Pu and 3 Ti, and corners with 6 Na. Through its 6 S, Ti shares edges with 6 Na and 6 Pu, and corners with 6 Na.", "The formation energy is relative to bcc Na, distorted δ-Pu (not its usual form, antiferromagnetic in r²SCAN, unlike the real metal), ω-Ti (lower in r²SCAN than its usual form) and orthorhombic S₈.", "The magnetic order is undecided, since the lowest states are too close to rank with confidence.", "The gap depends on the order: in r²SCAN and on the same k-points, another state, with opposed spins and no net moment, has a gap that is 0.13 eV wider.", "The band gap is indirect, from a point near k = (0.3, 0, 0.03) to the zone-boundary point k = (0, 1, 0). Both edges of the gap belong to the majority spin. The least direct gap within one spin lies at a point near k = (0.44, 0, 0). r²SCAN puts the filled 5f levels of plutonium too high and the empty ones too low, so the real gap may be much wider than r²SCAN's. Here k is in the reciprocal axes of the conventional cell.", "With spin–orbit coupling any gap is at most 0.03 eV."]}, "run_times": {"relaxation_and_ground_state": ["The learned potential PET-OMat, first guess at the structure, which DFT may not use (12 atoms): 7 s on 4 vCPUs (AMD EPYC).", "r²SCAN single point (12 atoms, 36 k-points, spin-polarised): 82 s on 4 vCPUs (Intel Xeon).", "r²SCAN single point, 20 runs (spin-polarised): from 25 s (12 atoms, 192 k-points) to 4.5 min (48 atoms, 48 k-points, light settings) on 16 vCPUs, summing to 29 min.", "r²SCAN single point (24 atoms, 240 k-points, spin-polarised): 5.4 min on 32 vCPUs (AMD EPYC).", "r²SCAN relaxation, 6 runs (spin-polarised): from 2.1 min (24 atoms, 40 k-points, 5 steps) to 7.2 min (24 atoms, 50 k-points, 7 steps) on 16 vCPUs, summing to 29 min.", "r²SCAN single point with band energies, 4 runs (12 atoms, spin-polarised): from 14 s (60 k-points, bands at 18 k-points) to 72 s (480 k-points, bands at 151 k-points) on 16 vCPUs (AMD EPYC), summing to 3.4 min.", "r²SCAN+SOC single point with band energies (12 atoms, 60 k-points, bands at 18 k-points): 87 s on 16 vCPUs (AMD EPYC).", "Together these used 20 vCPU-hours."]}}